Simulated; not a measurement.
{"formula": "CaPd5In2", "space_group": "I4/mmm", "property": "electric field gradients and quadrupole couplings", "method": {"name": "r²SCAN", "program": "our DFT code", "known_error": "In our tests on 74 crystals, 83 quadrupole couplings of various elements lay typically 10% from the measured ones, and within 25% four times in five, though small ones can be far off."}, "notes": ["The gradients are for atoms at rest. Vzz is the tensor's principal value of largest size. A coupling is the size of eQVzz/h, for the isotope's tabulated quadrupole moment Q (Stone, IAEA, INDC(NDS)-0833, 2021). A site's number counts its element's sites in the structure's order.", "Spin–orbit coupling is left out, which can move the gradients at and beside In. In our tests it moved some heavy elements' by next to nothing, and Bi's in Bi₂Se₃ by over half."], "caution": "Some of these results are doubtful; see the notes after them.", "values": {"sites": {"Ca": {"Vzz_1e21_V_per_m2": -0.23, "asymmetry": 0.0, "isotope": "43Ca", "quadrupole_coupling_size_MHz": 0.224, "highest_NQR_line_MHz": 0.048}, "Pd1": {"Vzz_1e21_V_per_m2": -5.87, "asymmetry": 0.0, "isotope": "105Pd", "quadrupole_coupling_size_MHz": 93.6, "highest_NQR_line_MHz": 28.1}, "Pd2": {"Vzz_1e21_V_per_m2": -4.78, "asymmetry": 0.42, "isotope": "105Pd", "quadrupole_coupling_size_MHz": 76.3, "highest_NQR_line_MHz": 22.2}, "In": {"Vzz_1e21_V_per_m2": -5.74, "asymmetry": 0.0, "Vzz_axis": "along c", "isotope": "115In", "quadrupole_coupling_size_MHz": 107, "highest_NQR_line_MHz": 17.9}}}, "structure": {"cell": {"a": 4.37, "c": 14.613}, "sites": [["Ca", "2a", 0, 0, 0], ["Pd", "2b", 0, 0, 0.5], ["Pd", "8g", 0, 0.5, 0.1342], ["In", "4e", 0, 0, 0.2535]], "relaxed_in": "r²SCAN", "starting_structure": "a calculated one from the Alexandria database"}, "ground_state": {"method": "r²SCAN", "program": "our DFT code", "energy_above_hull_meV_per_atom": 62, "magnetic_order": "none"}, "notes_on_the_results": {"notes": ["By Löwdin's projections, In's p orbital along the axis of Vzz holds 0.84 electrons, and the two across it 0.68 each on average. These counts move charge from anions to cations, so they compare only between sites with like neighbours, and to about 0.03 electron. In our tests an imbalance of under 0.2 electron followed the gradient poorly.", "The gradient at Pd1 and Pd2 is what is left of large parts that cancel. In our repeats of gradients over 0.3 × 10²¹ V/m² that passed our other checks, our DFT code's and VASP's sizes differed by over a quarter at 3 of 36 sites of Pd and 12 of 55 of Pt.", "At Ca, Pd1 and Pd2, a coarser mesh of k-points may change the gradient by up to a quarter, or by 0.04 × 10²¹ V/m² where it is small."]}, "run_times": {"this_property": ["Our DFT code, r²SCAN single point with electric field gradients (8 atoms, 3,087 k-points): 22 s on 16 vCPUs (Intel Xeon).", "Our DFT code, r²SCAN single point with electric field gradients (8 atoms, 1,728 k-points): 35 s on 4 vCPUs (Intel Xeon).", "Our DFT code, r²SCAN single point (8 atoms, 800 k-points): 17 s on 4 vCPUs (AMD EPYC).", "Together these used 9.3 vCPU-minutes."]}}